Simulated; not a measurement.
{"formula": "Pd8CuSi2", "space_group": "Immm", "property": "optical response and colour of a metal", "method": {"name": "r²SCAN", "program": "dft", "known_error": "In our tests on 21 metals, its reflectance near 633 nm missed the measured one by 4 percentage points in the median, but by 19 to 28 in copper, TiN and AuAl₂, and in an earlier test by 38 in VN."}, "notes": ["The spectrum is that of independent particles, without local fields or spin–orbit coupling. The free electrons' damping isn't calculated, but taken as 0.1 eV. The transitions between bands are smeared by 0.1 eV, and their lifetimes, which would smooth peaks and dips, are left out.", "A reflectance is a flat surface's at normal incidence, and the colour is that of its mirror reflection in daylight. They and ε are means over polarisations. The film is free-standing and has that mean ε, and the sunlight is AM1.5G. The sphere is far smaller than the wavelength, and a value for a range is a mean over photon energy.", "The lowest plasmon is taken as the first energy at which ε₁ rises through zero with an ε₂ under 2, or under 5 if that zero is sharp."], "structure": {"cell": {"a": 3.955, "b": 6.901, "c": 11.527}, "sites": [["Pd", "4g", 0, 0.3101, 0], ["Pd", "4i", 0, 0, 0.1428], ["Pd", "8l", 0, 0.2187, 0.3371], ["Cu", "2b", 0, 0.5, 0.5], ["Si", "4j", 0.5, 0, 0.3083]], "relaxed_in": "r²SCAN", "starting_structure": "a calculated one from the Alexandria database"}, "values": {"unscreened_plasma_energy_of_free_electrons_eV": 4.26, "least_unscreened_plasma_energy_over_polarisations_eV": 4.05, "polarisation_of_plasmon_and_onset": "along a", "lowest_plasmon_eV": null, "interband_onset_eV": null, "reflectance_percent": {"450 nm": 56, "550 nm": 60, "633 nm": 64, "650 nm": 64}, "permittivity_at_633_nm": {"ε1": -9.0, "ε2": 20}, "interband_ε2": {"0.5 eV": 96, "0.75 eV": 57, "1 eV": 41, "1.25 eV": 35, "1.5 eV": 30, "2 eV": 19, "3 eV": 11, "5 eV": 5.0}, "plasmonic_quality_−ε1/ε2_at_633_nm": 0.45, "colour_CIELAB": {"L*": 82, "a*": 1, "b*": 4, "C*": 4}, "sunlight_absorbed_by_an_opaque_piece_percent": 35, "daylight_through_a_10_nm_film_percent": 25, "width_of_hyperbolic_range_eV": 0.0, "absorption_of_a_small_sphere_in_water_um2_per_um3": {"400 to 700 nm": 18, "700 to 1350 nm": 4.3}, "mean_interband_ε2_from_800_to_2500_nm": 48}, "ground_state": {"method": "r²SCAN", "program": "dft", "energy_above_hull_meV_per_atom": 59, "magnetic_order": "none"}, "notes_on_the_results": {"notes": ["The free electrons' plasma energy is 4.26 eV (4.6 along a, 4.0 along b and 4.1 along c). The plasmon is given for light polarised along a, where the crystal conducts best. That polarisation's ε₁ first rises through zero at 6.06 eV, but with an ε₂ of 4.6 that is too damped to count as a plasmon. With such a loss a zero counts only if its width is under a fifth of its energy, and this one's width is more than that energy. That polarisation has no plasmon up to 24 eV.", "For light polarised along a, the ε₂ of the transitions between bands is already over 1 at 0.3 eV, the lowest energy that is looked at, so no onset is given.", "At 633 nm, depending on the polarisation, it reflects 66% along a, 59% along b and 66% along c, a contrast of 7 points.", "The absorption of a small sphere of it in water has no strong, clear peak between 0.5 and 5 eV, but rises to 75 μm² per μm³ by 5 eV. The sphere's plasmon needs ε₁ near −3.5 and a small ε₂.", "From 4.88 eV to 6.54 eV, ε₁ is negative for one polarisation and positive for another. But to count as hyperbolic it has to be larger in size than ε₂ in both, and no such range is 0.05 eV wide. Within that stretch it comes nearest at 6.32 eV, where ε is 0.21 + 4.6i along a, 0.43 + 4.9i along b and −0.33 + 4.7i along c."]}, "run_times": {"this_property": ["r²SCAN single point with independent-particle optics (11 atoms, 384 k-points, 176 bands, k·p interpolation between the k-points): 3.8 min on 4 vCPUs (Intel Xeon)."]}}